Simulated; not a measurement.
{"material": "amorphous SiO₂/largely crystalline HfO₂ with an oxide layer of 50% Ca and 50% Sn", "family": "dipole layers between amorphous silica and largely crystalline hafnia", "design": {"dopant": "Sn", "codopant": "Ca", "share": 50}, "added_cations_1e14_per_cm2": {"Ca": 3.63, "Sn": 3.63}, "method": "Learned potentials made this structure. NEP89 quenched the two films, and PET-MAD relaxed them, and then, with every mass set to 25 u, melted the middle of the stack at 5000 K, held it at 3200 K for 4.5 ps, cooled it to 1400 K in 9 ps and then to 100 K, and relaxed it. r²SCAN at 500 eV (PAW, Γ point, dipole correction) then relaxed it for up to 12 steps, towards 0.12 eV/Å. Atoms tagged 0 stayed where the potentials put them, and those tagged 2 moved as one body. The undoped stacks' and crystalline oxides' values were calculated beforehand in the DFT code, with the same PAW files. A threshold shift is the vacuum step of a blank, which is the same stack with a layer of HfO₂, less this stack's.", "check_against_measurements": "This method missed its check: for six elements, differences between mean shifts were 0.32 V off, where 0.25 was allowed and predicting no change gives 0.44. That supports a large change's direction, and not its size. The other quantities are unchecked. No measured shift was compared for Ca. No measured shift was compared for Sn.", "limits": "There is no silicon channel, gate metal or fixed charge, and the layer was put at the interface by hand. The potentials have no explicit long-range electrostatics. PET-MAD's energies favour large dipoles more than r²SCAN's do, so it probably exaggerates differences between layers. The slab's free faces can set its gap. The melt's height is fixed by an assumed volume for each oxide, which the added thickness mostly repeats.", "note": "This is one small glass. Its step scatters from glass to glass by 0.6 to 1.2 V, depending on the layer, so only the mean of many is a prediction. A state's shares are as the DFT code divides it among the atoms, and another division would give other shares.", "zero_of_the_shifts": "The blank only adds HfO₂ to HfO₂, which should shift nothing, yet its vacuum step lies 0.26 ± 0.05 V from that of the stack with no layer, for an unknown cause. So the zero of these shifts is unsure by about that much, and those from the blank were mostly more negative than the measured ones.", "threshold_shift_of_all_cells_V": {"mean": -0.522, "standard_error": 0.074, "cells": 123, "mean_from_the_stack_with_no_layer": -0.273}, "r2SCAN": {"vacuum_step_hafnia_less_silica_eV": -0.988, "slab_gap_eV": 3.727, "highest_filled_state_shares": {"O": 0.94, "Si": 0.03, "Hf": 0.01, "Sn": 0.0, "Ca": 0.02}, "lowest_empty_state_shares": {"O": 0.6, "Si": 0.05, "Hf": 0.04, "Sn": 0.28, "Ca": 0.03}, "threshold_shift_V": 0.221, "largest_force_left_eV_per_angstrom": 0.074, "dopants": {"Ca": {"effective_coordination_number": 5.44, "oxygen_bond_angstrom": 2.387, "share_of_its_oxygens_on_Si": 0.44, "share_of_its_oxygens_on_Hf": 0.64}, "Sn": {"effective_coordination_number": 4.7, "oxygen_bond_angstrom": 2.005, "share_of_its_oxygens_on_Si": 0.41, "share_of_its_oxygens_on_Hf": 0.47}}, "Si_O_Si_bridges": 42, "oxygens_on_one_Si": 12, "O_O_bonds": 0}, "structure_from_the_learned_potentials": {"cell_angstrom": [10.5, 10.5, 29.0], "elements": "O Si Si O O Si Si O O Si O O O O O O Si Si O O O O O Si O O O O O Si O O Si Si Si O O O O O Si O Si O O Si O Si O O O O O O Si Si Si O Si O Si O O O O O Si Si Si O O O O O Hf O O O O O Hf O Hf O Hf O O O O Hf O O O O O Hf O Hf Hf O Hf O O Hf Hf O O O O Hf O O Hf O O Hf Hf O Hf Hf O Hf Hf O O O Hf O O O O Hf O Hf O O Hf Hf O O O O O O O O O Sn Ca O O Ca O O O O Sn Ca O O O Ca Sn Sn", "tags": "10001001011011011111001100001111101001110010110010011001110010110010011122221221212122121122222112222121121211221221121211111121211221122211111111111111111111111111", "positions_angstrom": [[0.357, 2.94, 10.488], [0.858, 0.258, 6.577], [0.683, 7.931, 6.229], [0.767, 7.976, 7.859], [6.127, 2.478, 12.44], [5.648, 7.048, 6.484], [1.409, 3.101, 6.642], [4.358, 6.769, 12.968], [6.904, 7.275, 5.432], [3.03, 0.62, 12.53], [1.921, 10.175, 11.833], [8.52, 2.298, 8.105], [5.12, 7.563, 15.781], [4.226, 0.91, 11.504], [2.857, 6.079, 7.949], [1.368, 9.527, 15.027], [2.833, 3.572, 12.354], [5.82, 1.29, 11.432], [8.188, 5.585, 11.961], [2.299, 2.087, 12.838], [10.346, 3.455, 6.384], [1.143, 9.414, 5.695], [1.955, 8.118, 9.764], [0.329, 9.861, 11.736], [4.306, 6.373, 5.828], [8.108, 4.556, 6.883], [7.948, 8.412, 7.516], [8.141, 2.042, 5.632], [6.612, 10.419, 11.856], [7.492, 2.513, 9.407], [8.441, 2.291, 10.69], [1.21, 5.289, 9.694], [4.637, 6.868, 11.416], [8.178, 8.204, 5.895], [6.397, 9.077, 10.994], [1.36, 10.481, 8.1], [1.685, 6.778, 5.701], [4.043, 4.019, 13.325], [6.402, 9.544, 9.46], [9.828, 3.222, 12.835], [8.206, 0.493, 6.185], [6.148, 6.028, 7.632], [9.778, 2.291, 11.562], [6.993, 0.261, 7.28], [1.729, 4.737, 12.728], [2.686, 10.386, 15.382], [1.627, 2.932, 8.229], [8.802, 3.104, 6.708], [10.418, 9.609, 10.156], [5.395, 8.51, 7.213], [6.852, 3.969, 9.134], [10.099, 0.775, 12.142], [3.398, 6.272, 10.576], [9.749, 0.4, 6.699], [2.838, 5.842, 6.355], [1.577, 3.645, 9.708], [7.473, 6.386, 10.839], [5.883, 6.062, 10.784], [6.639, 9.308, 7.948], [1.596, 1.596, 6.009], [1.29, 5.259, 14.238], [2.412, 4.269, 6.069], [4.92, 8.454, 11.197], [6.188, 1.657, 9.873], [9.667, 7.594, 5.706], [8.064, 9.692, 5.19], [2.327, 6.544, 9.426], [0.899, 9.18, 8.95], [7.376, 5.182, 8.2], [8.149, 6.111, 9.314], [10.386, 6.052, 13.98], [2.874, 3.502, 10.706], [4.651, 6.562, 21.998], [4.321, 8.311, 23.809], [3.172, 10.062, 23.383], [7.129, 4.812, 23.763], [8.874, 4.585, 16.837], [9.574, 8.315, 23.806], [7.172, 10.065, 21.804], [1.169, 3.281, 17.98], [0.508, 1.312, 22.277], [8.426, 7.296, 18.396], [5.765, 4.811, 22.285], [0.712, 8.245, 20.088], [3.175, 3.061, 23.381], [1.877, 4.817, 23.759], [3.266, 4.818, 19.839], [7.178, 6.556, 21.802], [7.619, 1.347, 18.183], [7.018, 10.105, 19.579], [4.648, 3.062, 21.99], [4.647, 10.064, 21.999], [9.899, 6.565, 21.994], [1.876, 1.312, 23.749], [9.573, 4.817, 23.81], [2.055, 10.063, 19.688], [1.262, 3.968, 15.177], [8.428, 6.562, 23.386], [5.763, 1.314, 22.288], [9.571, 1.308, 23.805], [8.426, 3.063, 23.392], [0.805, 10.027, 18.049], [1.923, 3.066, 21.797], [2.277, 2.96, 19.669], [4.619, 4.91, 18.291], [7.178, 3.062, 21.805], [3.708, 3.053, 18.114], [9.899, 3.066, 22.001], [0.704, 1.312, 20.095], [9.882, 1.04, 18.409], [9.892, 10.062, 21.988], [7.132, 8.312, 23.755], [10.085, 4.647, 18.522], [1.923, 10.059, 21.796], [1.927, 6.561, 21.797], [7.3, 3.117, 19.667], [7.137, 6.51, 19.685], [4.317, 1.316, 23.809], [4.514, 8.222, 17.563], [3.175, 6.561, 23.384], [6.145, 1.375, 20.178], [2.74, 3.119, 16.328], [2.109, 6.585, 19.617], [5.843, 9.654, 18.06], [0.79, 4.802, 20.188], [10.429, 8.636, 12.706], [0.514, 4.816, 22.282], [3.378, 6.53, 18.014], [1.88, 8.314, 23.754], [9.269, 2.826, 19.168], [3.258, 8.514, 19.372], [8.426, 10.061, 23.385], [7.129, 1.316, 23.764], [10.12, 8.255, 18.135], [6.275, 8.309, 20.232], [4.319, 4.808, 23.804], [0.512, 8.316, 22.278], [5.761, 8.313, 22.285], [8.946, 9.832, 19.06], [3.236, 1.12, 19.54], [5.928, 4.765, 20.108], [8.453, 4.973, 19.734], [9.68, 1.692, 16.532], [6.381, 3.569, 17.856], [3.566, 9.826, 16.618], [3.86, 4.812, 16.244], [5.935, 6.514, 18.053], [5.714, 3.14, 14.245], [10.195, 5.265, 11.729], [6.166, 5.027, 14.815], [7.356, 2.26, 14.944], [4.992, 1.224, 17.664], [3.506, 0.024, 13.958], [0.624, 6.454, 18.177], [4.494, 2.272, 15.605], [2.013, 1.322, 15.762], [7.97, 2.795, 16.68], [7.561, 6.422, 16.197], [9.725, 7.979, 16.116], [7.581, 8.005, 11.162], [2.212, 6.526, 14.736], [0.103, 1.921, 14.489], [4.392, 6.049, 14.746], [0.415, 7.928, 14.528]]}, "structure_after_r2SCAN": {"cell_angstrom": [10.5, 10.5, 29.0], "elements": "O Si Si O O Si Si O O Si O O O O O O Si Si O O O O O Si O O O O O Si O O Si Si Si O O O O O Si O Si O O Si O Si O O O O O O Si Si Si O Si O Si O O O O O Si Si Si O O O O O Hf O O O O O Hf O Hf O Hf O O O O Hf O O O O O Hf O Hf Hf O Hf O O Hf Hf O O O O Hf O O Hf O O Hf Hf O Hf Hf O Hf Hf O O O Hf O O O O Hf O Hf O O Hf Hf O O O O O O O O O Sn Ca O O Ca O O O O Sn Ca O O O Ca Sn Sn", "tags": "10001001011011011111001100001111101001110010110010011001110010110010011122221221212122121122222112222121121211221221121211111121211221122211111111111111111111111111", "positions_angstrom": [[0.412, 2.938, 10.501], [0.858, 0.258, 6.577], [0.683, 7.931, 6.229], [0.767, 7.976, 7.859], [6.181, 2.453, 12.359], [5.648, 7.048, 6.484], [1.409, 3.101, 6.642], [4.403, 6.745, 12.915], [6.904, 7.275, 5.432], [3.12, 0.599, 12.442], [1.973, 10.178, 11.774], [8.52, 2.298, 8.105], [5.338, 7.548, 15.658], [4.284, 0.876, 11.379], [2.857, 6.079, 7.949], [1.562, 9.516, 14.892], [2.938, 3.562, 12.295], [5.875, 1.253, 11.376], [8.214, 5.516, 11.915], [2.402, 2.069, 12.773], [10.346, 3.455, 6.384], [1.143, 9.414, 5.695], [1.952, 8.117, 9.764], [0.382, 9.854, 11.714], [4.306, 6.373, 5.828], [8.108, 4.556, 6.883], [7.948, 8.412, 7.516], [8.141, 2.042, 5.632], [6.661, 10.396, 11.851], [7.529, 2.528, 9.413], [8.488, 2.332, 10.694], [1.231, 5.284, 9.7], [4.676, 6.861, 11.368], [8.178, 8.204, 5.895], [6.445, 9.048, 11.001], [1.36, 10.481, 8.1], [1.685, 6.778, 5.701], [4.151, 3.991, 13.263], [6.468, 9.509, 9.47], [9.903, 3.205, 12.845], [8.206, 0.493, 6.185], [6.148, 6.028, 7.632], [9.825, 2.288, 11.564], [6.993, 0.261, 7.28], [1.824, 4.717, 12.658], [2.89, 10.351, 15.286], [1.627, 2.932, 8.229], [8.802, 3.104, 6.708], [10.417, 9.602, 10.151], [5.395, 8.51, 7.213], [6.852, 3.969, 9.134], [10.155, 0.766, 12.122], [3.433, 6.278, 10.537], [9.749, 0.4, 6.699], [2.838, 5.842, 6.355], [1.617, 3.643, 9.703], [7.509, 6.361, 10.82], [5.919, 6.058, 10.732], [6.639, 9.308, 7.948], [1.596, 1.596, 6.009], [1.418, 5.229, 14.178], [2.412, 4.269, 6.069], [4.958, 8.448, 11.171], [6.265, 1.61, 9.828], [9.667, 7.594, 5.706], [8.064, 9.692, 5.19], [2.332, 6.547, 9.422], [0.899, 9.18, 8.95], [7.376, 5.182, 8.2], [8.176, 6.107, 9.293], [10.51, 6.021, 13.936], [2.948, 3.49, 10.645], [4.953, 6.53, 21.858], [4.623, 8.28, 23.668], [3.474, 10.03, 23.242], [7.432, 4.78, 23.622], [9.109, 4.552, 16.718], [9.876, 8.283, 23.666], [7.474, 10.034, 21.663], [1.405, 3.242, 17.859], [0.81, 1.28, 22.136], [8.718, 7.238, 18.286], [6.067, 4.78, 22.144], [0.991, 8.219, 19.95], [3.477, 3.03, 23.24], [2.179, 4.786, 23.618], [3.538, 4.787, 19.714], [7.48, 6.524, 21.661], [7.896, 1.318, 18.058], [7.29, 10.083, 19.44], [4.95, 3.03, 21.849], [4.949, 10.033, 21.858], [10.201, 6.534, 21.853], [2.178, 1.28, 23.608], [9.875, 4.786, 23.669], [2.322, 10.041, 19.544], [1.44, 3.922, 15.089], [8.73, 6.531, 23.246], [6.065, 1.283, 22.147], [9.873, 1.276, 23.664], [8.728, 3.032, 23.251], [1.064, 10.005, 17.906], [2.225, 3.034, 21.656], [2.536, 2.932, 19.539], [4.883, 4.868, 18.169], [7.48, 3.031, 21.664], [3.953, 3.025, 17.988], [10.201, 3.034, 21.86], [0.978, 1.281, 19.953], [10.149, 1.02, 18.263], [10.195, 10.031, 21.848], [7.434, 8.28, 23.614], [10.333, 4.634, 18.4], [2.225, 10.028, 21.655], [2.229, 6.53, 21.656], [7.574, 3.087, 19.535], [7.398, 6.479, 19.543], [4.619, 1.285, 23.668], [4.786, 8.206, 17.455], [3.477, 6.53, 23.244], [6.417, 1.345, 20.038], [2.937, 3.089, 16.229], [2.387, 6.554, 19.48], [6.117, 9.637, 17.92], [1.063, 4.77, 20.044], [10.516, 8.621, 12.68], [0.816, 4.785, 22.141], [3.667, 6.504, 17.899], [2.182, 8.282, 23.613], [9.541, 2.799, 19.044], [3.527, 8.491, 19.245], [8.728, 10.03, 23.244], [7.431, 1.285, 23.623], [10.389, 8.229, 18.031], [6.55, 8.277, 20.079], [4.621, 4.776, 23.663], [0.814, 8.284, 22.138], [6.063, 8.282, 22.144], [9.213, 9.805, 18.923], [3.505, 1.088, 19.398], [6.198, 4.733, 19.962], [8.712, 4.932, 19.61], [9.905, 1.672, 16.388], [6.623, 3.511, 17.724], [3.783, 9.767, 16.498], [4.048, 4.783, 16.134], [6.219, 6.467, 17.894], [5.872, 3.132, 14.167], [10.236, 5.222, 11.732], [6.343, 5.012, 14.693], [7.5, 2.221, 14.846], [5.269, 1.219, 17.542], [3.675, 0.006, 13.84], [0.906, 6.425, 18.038], [4.68, 2.232, 15.498], [2.228, 1.279, 15.694], [8.207, 2.77, 16.539], [7.825, 6.416, 16.067], [9.938, 7.975, 16.026], [7.616, 7.967, 11.2], [2.333, 6.498, 14.683], [0.338, 1.853, 14.385], [4.57, 6.034, 14.679], [0.619, 7.895, 14.458]]}, "run_times": ["melt and quench of 2 cells with the learned potential PET-MAD, 64 runs (164 atoms): 2,916 to 5,098 s each on 4 vCPUs (AMD EPYC, Intel Xeon).", "r²SCAN relaxation, 128 runs (164 atoms): 119 to 1,020 s each on 16 vCPUs (AMD EPYC, Intel Xeon).", "HSE06 single point, 2 runs (164 atoms): 821 to 843 s each on 16 vCPUs (Intel Xeon)."]}